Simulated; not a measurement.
{"formula": "NH4Cu(HSeO3)2Cl", "space_group": "Pnma", "property": "phonon spectrum", "method": {"name": "harmonic phonons by finite displacements in r²SCAN", "program": "Our DFT code for the forces and phonopy 4.13 for the interpolation, with our own scripts for the force constants and sums", "known_error": "In our tests of r²SCAN, 11 of 136 crystals with a measured structure had an imaginary mode, and in 7 crystals whose lowest mode was at 20i to 73i cm⁻¹, VASP's lay within 9 cm⁻¹ of it."}, "notes": ["The force constants are from frozen waves at 8 distinct wavevectors, on a superlattice that is at least 14 Å across.", "The LO–TO splitting is from Born charges and ε∞ found by perturbation theory in our DFT code with PBEsol+U, on the crystal as relaxed in PBEsol+U, with a U of 7 eV on Cu, so the longitudinal modes and the highest frequency are less sure than the rest.", "The optical frequencies at Γ are without the shift of the longitudinal modes.", "The zone's boundary is listed only where a wave doubles the cell.", "The dispersion's lines are in the reciprocal axes of the conventional cell, and run from Γ up to the wave that doubles the primitive cell. A point with * is interpolated, which is least sure for the lowest branches, and can make a real mode imaginary. At ζ = 0 the longitudinal modes have their shift for that direction. Only the lowest and the highest modes are listed, and … stands for the rest.", "A negative frequency is an imaginary one.", "Wavevectors q are in the reciprocal axes of the conventional cell.", "The remaining notes are on the crystal's structure and ground state.", "r²SCAN binds monovalent Cu in oxides too weakly against divalent Cu and the metal, by about 0.1 eV for each Cu atom in our test against measurement. So it makes Cu₂O unstable against CuO and Cu, though the real one is stable.", "r²SCAN can choose the wrong magnetic order, or give one to a crystal that really has none."], "caution": "Some of these results are doubtful; see the notes after them.", "values": {"has_imaginary_modes": null, "highest_frequency_cm-1": 3417, "optical_frequencies_at_gamma_cm-1": [-12, 24, 35, 37, 46, 48, 58, 62, 68, 69, 71, 74, 76, 78, 82, 82, 90, 90, 90, 92, 93, 95, 95, 101, 102, 104, 106, 107, 110, 110, 112, 116, 119, 119, 124, 125, 135, 138, 141, 146, 150, 150, 155, 155, 156, 167, 168, 170, 173, 173, 180, 186, 186, 190, 192, 196, 199, 199, 203, 205, 206, 207, 210, 226, 236, 240, 241, 246, 246, 251, 255, 263, 263, 264, 265, 267, 272, 275, 275, 278, 280, 305, 311, 312, 312, 323, 328, 331, 335, 353, 354, 357, 362, 364, 367, 375, 375, 380, 382, 386, 388, 397, 400, 445, 445, 462, 464, 468, 468, 502, 506, 519, 521, 541, 542, 542, 548, 661, 667, 670, 672, 673, 676, 686, 690, 703, 707, 712, 718, 719, 721, 757, 768, 781, 786, 789, 790, 792, 792, 793, 812, 831, 832, 834, 837, 837, 840, 847, 856, 1234, 1238, 1243, 1246, 1257, 1261, 1264, 1269, 1454, 1454, 1455, 1457, 1460, 1460, 1464, 1466, 1480, 1480, 1481, 1489, 1709, 1711, 1714, 1715, 1722, 1723, 1725, 1726, 2914, 2915, 2916, 2917, 2959, 2965, 2974, 2976, 3135, 3136, 3141, 3141, 3299, 3300, 3300, 3303, 3344, 3344, 3345, 3353, 3407, 3408, 3410, 3412], "highest_longitudinal_frequency_at_gamma_cm-1": 3417, "frequencies_at_zone_boundary_cm-1": {"q = (0, 1/2, 0)": [12, 12, 20, 20, 38, 38, 46, 46, 57, 57, 68, 68, 74, 74, 78, 78, 80, 80, 89, 89, 90, 90, 91, 91, 94, 94, 99, 99, 105, 105, 107, 107, 114, 114, 115, 115, 122, 122, 130, 130, 141, 141, 150, 150, 151, 151, 153, 153, 168, 168, 175, 175, 181, 181, 190, 190, 195, 195, 201, 201, 204, 204, 208, 208, 213, 213, 220, 220, 245, 245, 246, 246, 252, 252, 264, 264, 266, 266, 268, 268, 277, 277, 280, 280, 309, 309, 312, 312, 326, 326, 331, 331, 358, 358, 358, 358, 370, 370, 371, 371, 380, 380, 386, 386, 399, 399, 445, 445, 464, 464, 468, 468, 504, 504, 520, 520, 541, 541, 548, 548, 664, 664, 670, 670, 682, 682, 688, 688, 705, 705, 716, 716, 720, 720, 763, 763, 783, 783, 791, 791, 791, 791, 811, 811, 832, 832, 836, 836, 837, 837, 852, 852, 1238, 1238, 1242, 1242, 1261, 1261, 1266, 1266, 1454, 1454, 1456, 1456, 1460, 1460, 1465, 1465, 1481, 1481, 1489, 1489, 1710, 1710, 1714, 1714, 1723, 1723, 1725, 1725, 2915, 2915, 2916, 2916, 2969, 2969, 2974, 2974, 3136, 3136, 3141, 3141, 3300, 3300, 3301, 3301, 3345, 3345, 3357, 3357, 3408, 3408, 3410, 3410], "q = (0, 0, 1/2)": [17, 17, 40, 40, 41, 41, 61, 61, 61, 61, 66, 66, 70, 70, 73, 73, 79, 79, 85, 85, 87, 87, 93, 93, 98, 98, 99, 99, 99, 99, 107, 107, 112, 112, 122, 122, 124, 124, 131, 131, 136, 136, 143, 143, 145, 145, 152, 152, 159, 159, 165, 165, 168, 168, 174, 174, 196, 196, 198, 198, 205, 205, 208, 208, 212, 212, 218, 218, 241, 241, 252, 252, 255, 255, 264, 264, 265, 265, 272, 272, 278, 278, 284, 284, 313, 313, 317, 317, 330, 330, 331, 331, 359, 359, 360, 360, 372, 372, 374, 374, 383, 383, 384, 384, 422, 422, 423, 423, 460, 460, 462, 462, 529, 529, 531, 531, 533, 533, 535, 535, 660, 660, 674, 674, 674, 674, 692, 692, 702, 702, 708, 708, 746, 746, 758, 758, 784, 784, 788, 788, 792, 792, 802, 802, 832, 832, 837, 837, 841, 841, 849, 849, 1237, 1237, 1247, 1247, 1259, 1259, 1267, 1267, 1454, 1454, 1457, 1457, 1461, 1461, 1467, 1467, 1480, 1480, 1483, 1483, 1709, 1709, 1718, 1718, 1722, 1722, 1727, 1727, 2912, 2912, 2915, 2915, 2974, 2974, 2992, 2992, 3137, 3137, 3152, 3152, 3300, 3300, 3301, 3301, 3344, 3344, 3346, 3346, 3408, 3408, 3412, 3412], "q = (1/2, 0, 1/2)": [21, 21, 41, 41, 46, 46, 51, 51, 53, 53, 66, 66, 66, 66, 67, 67, 78, 78, 86, 86, 88, 88, 90, 90, 98, 98, 100, 100, 106, 106, 108, 108, 108, 108, 119, 119, 126, 126, 139, 139, 142, 142, 147, 147, 151, 151, 154, 154, 161, 161, 163, 163, 166, 166, 171, 171, 179, 179, 195, 195, 200, 200, 204, 204, 222, 222, 231, 231, 239, 239, 242, 242, 257, 257, 263, 263, 271, 271, 275, 275, 288, 288, 292, 292, 307, 307, 311, 311, 327, 327, 328, 328, 353, 353, 365, 365, 374, 374, 378, 378, 379, 379, 380, 380, 422, 422, 425, 425, 464, 464, 464, 464, 511, 511, 514, 514, 543, 543, 548, 548, 662, 662, 672, 672, 676, 676, 689, 689, 712, 712, 717, 717, 739, 739, 754, 754, 788, 788, 791, 791, 795, 795, 797, 797, 835, 835, 839, 839, 841, 841, 848, 848, 1237, 1237, 1248, 1248, 1259, 1259, 1267, 1267, 1456, 1456, 1457, 1457, 1462, 1462, 1464, 1464, 1480, 1480, 1483, 1483, 1713, 1713, 1714, 1714, 1724, 1724, 1725, 1725, 2912, 2912, 2915, 2915, 2974, 2974, 2994, 2994, 3143, 3143, 3143, 3143, 3300, 3300, 3300, 3300, 3345, 3345, 3346, 3346, 3408, 3408, 3413, 3413], "q = (1/2, 0, 0)": [25, 25, 36, 36, 42, 42, 45, 45, 52, 52, 56, 56, 69, 69, 70, 70, 80, 80, 88, 88, 88, 88, 93, 93, 94, 94, 97, 97, 101, 101, 101, 101, 106, 106, 114, 114, 127, 127, 140, 140, 141, 141, 143, 143, 152, 152, 157, 157, 166, 166, 167, 167, 182, 182, 184, 184, 190, 190, 197, 197, 203, 203, 209, 209, 213, 213, 233, 233, 241, 241, 246, 246, 255, 255, 261, 261, 267, 267, 268, 268, 281, 281, 282, 282, 306, 306, 307, 307, 326, 326, 332, 332, 357, 357, 358, 358, 369, 369, 376, 376, 380, 380, 382, 382, 422, 422, 423, 423, 455, 455, 457, 457, 529, 529, 531, 531, 534, 534, 542, 542, 660, 660, 675, 675, 677, 677, 693, 693, 712, 712, 717, 717, 741, 741, 765, 765, 785, 785, 789, 789, 793, 793, 804, 804, 832, 832, 839, 839, 841, 841, 856, 856, 1236, 1236, 1246, 1246, 1259, 1259, 1267, 1267, 1457, 1457, 1457, 1457, 1460, 1460, 1464, 1464, 1480, 1480, 1483, 1483, 1711, 1711, 1713, 1713, 1724, 1724, 1724, 1724, 2914, 2914, 2916, 2916, 2966, 2966, 2989, 2989, 3138, 3138, 3140, 3140, 3299, 3299, 3303, 3303, 3344, 3344, 3348, 3348, 3408, 3408, 3414, 3414], "q = (0, 1/2, 1/2)": [28, 28, 36, 36, 49, 49, 58, 58, 65, 65, 67, 67, 72, 72, 82, 82, 83, 83, 84, 84, 86, 86, 89, 89, 92, 92, 95, 95, 98, 98, 103, 103, 117, 117, 118, 118, 127, 127, 129, 129, 137, 137, 141, 141, 145, 145, 152, 152, 158, 158, 164, 164, 172, 172, 177, 177, 196, 196, 198, 198, 204, 204, 209, 209, 212, 212, 216, 216, 245, 245, 246, 246, 259, 259, 260, 260, 268, 268, 269, 269, 281, 281, 281, 281, 315, 315, 319, 319, 327, 327, 330, 330, 362, 362, 364, 364, 367, 367, 371, 371, 382, 382, 386, 386, 423, 423, 423, 423, 461, 461, 461, 461, 529, 529, 531, 531, 533, 533, 536, 536, 661, 661, 667, 667, 680, 680, 691, 691, 702, 702, 708, 708, 750, 750, 753, 753, 785, 785, 786, 786, 797, 797, 799, 799, 832, 832, 837, 837, 842, 842, 848, 848, 1241, 1241, 1241, 1241, 1263, 1263, 1265, 1265, 1455, 1455, 1455, 1455, 1461, 1461, 1466, 1466, 1481, 1481, 1483, 1483, 1709, 1709, 1718, 1718, 1722, 1722, 1727, 1727, 2913, 2913, 2914, 2914, 2977, 2977, 2988, 2988, 3138, 3138, 3151, 3151, 3300, 3300, 3300, 3300, 3345, 3345, 3348, 3348, 3409, 3409, 3411, 3411], "q = (1/2, 1/2, 1/2)": [33, 33, 33, 33, 53, 53, 53, 53, 60, 60, 60, 60, 71, 71, 71, 71, 79, 79, 79, 79, 88, 88, 88, 88, 99, 99, 99, 99, 106, 106, 106, 106, 110, 110, 110, 110, 133, 133, 133, 133, 145, 145, 145, 145, 154, 154, 154, 154, 160, 160, 160, 160, 173, 173, 173, 173, 185, 185, 185, 185, 202, 202, 202, 202, 226, 226, 226, 226, 240, 240, 240, 240, 261, 261, 261, 261, 272, 272, 272, 272, 290, 290, 290, 290, 309, 309, 309, 309, 327, 327, 327, 327, 362, 362, 362, 362, 371, 371, 371, 371, 382, 382, 382, 382, 424, 424, 424, 424, 464, 464, 464, 464, 512, 512, 512, 512, 546, 546, 546, 546, 665, 665, 665, 665, 684, 684, 684, 684, 715, 715, 715, 715, 746, 746, 746, 746, 792, 792, 792, 792, 794, 794, 794, 794, 837, 837, 837, 837, 844, 844, 844, 844, 1242, 1242, 1242, 1242, 1264, 1264, 1264, 1264, 1457, 1457, 1457, 1457, 1463, 1463, 1463, 1463, 1482, 1482, 1482, 1482, 1713, 1713, 1713, 1713, 1724, 1724, 1724, 1724, 2913, 2913, 2913, 2913, 2984, 2984, 2984, 2984, 3143, 3143, 3143, 3143, 3300, 3300, 3300, 3300, 3346, 3346, 3346, 3346, 3411, 3411, 3411, 3411], "q = (1/2, 1/2, 0)": [34, 34, 34, 34, 49, 49, 49, 49, 56, 56, 56, 56, 73, 73, 73, 73, 79, 79, 79, 79, 90, 90, 90, 90, 97, 97, 97, 97, 99, 99, 99, 99, 109, 109, 109, 109, 134, 134, 134, 134, 142, 142, 142, 142, 154, 154, 154, 154, 168, 168, 168, 168, 184, 184, 184, 184, 196, 196, 196, 196, 203, 203, 203, 203, 224, 224, 224, 224, 243, 243, 243, 243, 258, 258, 258, 258, 268, 268, 268, 268, 281, 281, 281, 281, 306, 306, 306, 306, 330, 330, 330, 330, 361, 361, 361, 361, 369, 369, 369, 369, 382, 382, 382, 382, 423, 423, 423, 423, 456, 456, 456, 456, 530, 530, 530, 530, 538, 538, 538, 538, 665, 665, 665, 665, 687, 687, 687, 687, 714, 714, 714, 714, 751, 751, 751, 751, 787, 787, 787, 787, 800, 800, 800, 800, 834, 834, 834, 834, 848, 848, 848, 848, 1240, 1240, 1240, 1240, 1264, 1264, 1264, 1264, 1457, 1457, 1457, 1457, 1462, 1462, 1462, 1462, 1482, 1482, 1482, 1482, 1712, 1712, 1712, 1712, 1724, 1724, 1724, 1724, 2915, 2915, 2915, 2915, 2977, 2977, 2977, 2977, 3139, 3139, 3139, 3139, 3300, 3300, 3300, 3300, 3347, 3347, 3347, 3347, 3411, 3411, 3411, 3411]}, "dispersion_cm-1": {"(ζ, 0, 0)": {"ζ = 0": [-12, 0, 0, 0, 24, 35, 37, 46, 48, 58, 62, 68, 69, 71, 74, 76, 78, "…", 3353, 3407, 3408, 3412, 3417], "ζ = 1/4*": [14, 15, 26, 32, 38, 40, 40, 43, 45, 55, 58, 61, 69, 69, 73, "…", 3351, 3408, 3408, 3412, 3416], "ζ = 1/2": [25, 25, 36, 36, 42, 42, 45, 45, 52, 52, 56, 56, 69, 69, 70, 70, 80, 80, 88, 88, 88, 88, 93, 93, 94, 94, 97, 97, 101, 101, "…", 3303, 3303, 3343, 3343, 3348, 3348, 3408, 3408, 3414, 3414]}, "(0, ζ, 0)": {"ζ = 0": [-12, 0, 0, 0, 30, 37, 46, 48, 58, 59, 62, 69, 71, 74, 76, 78, 82, "…", 3366, 3407, 3408, 3410, 3412], "ζ = 1/4*": [5, 7, 11, 25, 27, 36, 43, 52, 58, 59, 62, 70, 72, 74, 77, "…", 3363, 3408, 3409, 3409, 3411], "ζ = 1/2": [12, 12, 20, 20, 38, 38, 46, 46, 57, 57, 68, 68, 74, 74, 78, 78, 80, 80, 89, 89, 90, 90, 91, 91, 94, 94, 99, 99, 105, 105, "…", 3301, 3301, 3345, 3345, 3357, 3357, 3409, 3409, 3410, 3410]}, "(0, 0, ζ)": {"ζ = 0": [-12, 0, 0, 0, 24, 35, 37, 47, 48, 58, 62, 68, 69, 71, 74, 76, 78, "…", 3353, 3407, 3408, 3410, 3414], "ζ = 1/4*": [12, 16, 28, 33, 38, 44, 46, 49, 51, 56, 58, 66, 66, 71, 74, "…", 3350, 3407, 3408, 3410, 3414], "ζ = 1/2": [17, 17, 40, 40, 41, 41, 61, 61, 61, 61, 66, 66, 70, 70, 73, 73, 79, 79, 85, 85, 87, 87, 93, 93, 98, 98, 99, 99, 99, 99, "…", 3301, 3301, 3344, 3344, 3346, 3346, 3408, 3408, 3412, 3412]}}, "density_of_states": {"bin_width_cm-1": 200, "percent_of_modes": [30, 21, 8, 11, 4, 0, 4, 6, 4, 0, 0, 0, 0, 0, 4, 2, 4, 2], "percent_imaginary": "<0.1"}, "mean_frequency_cm-1": null, "zero_point_energy_meV_per_atom": null, "vibrational_entropy_J_per_K_mol_atoms": null, "isochoric_heat_capacity_J_per_K_mol_atoms": null}, "structure": {"cell": {"a": 8.937, "b": 12.142, "c": 7.26}, "sites": [["N", "4c", 0.1751, 0.25, 0.3496], ["H", "4c", 0.08, 0.25, 0.4282], ["H", "4c", 0.1423, 0.25, 0.2126], ["H", "8d", 0.0547, 0.5755, 0.6082], ["H", "8d", 0.2365, 0.1804, 0.3768], ["Cu", "4a", 0, 0, 0], ["Se", "8d", 0.1922, 0.5765, 0.3406], ["Cl", "4c", 0.0235, 0.25, 0.9508], ["O", "8d", 0.0446, 0.501, 0.2616], ["O", "8d", 0.1087, 0.6341, 0.5362], ["O", "8d", 0.2089, 0.5273, 0.9403]], "relaxed_in": "r²SCAN", "starting_structure": "a calculated one from the Materials Project"}, "ground_state": {"method": "r²SCAN", "program": "our DFT code", "energy_above_hull_meV_per_atom": 45, "magnetic_order": "antiferromagnetic"}, "notes_on_the_results": {"notes": ["It isn't settled whether any mode is imaginary. The lowest calculated mode is 12i cm⁻¹ at Γ. That mode's stiffness is within the calculation's noise of zero. It has 34% of its kinetic energy on Cu, 33% on Se, 21% on O and 11% on Cl. Cu moves furthest.", "The sums over the modes don't count as values, since they need every mode to be real, which is in doubt. With every imaginary mode taken as a real one of the same size, the sums over the zone give a mean frequency of 830 cm⁻¹, a zero-point energy of 154.4 meV per atom, and at 298 K an entropy of 18.2 and a heat capacity of 14.5 J/(K·mol of atoms). The lowest gap in the spectrum runs from 292 to 305 cm⁻¹.", "The forces are those of its calculated antiferromagnetic order at 0 K.", "The remaining notes are on the crystal's structure and ground state.", "Without a U, the gap in r²SCAN of a compound with moments on an open d shell can be several times too narrow."]}, "run_times": {"this_property": ["Our DFT code, r²SCAN single point, 248 runs (spin-polarised): from 48 s (68 atoms, 32 k-points) to 8.7 min (136 atoms, 16 k-points) on 16 vCPUs, summing to 15 h.", "Our DFT code, PBEsol+U single point, 2 runs (68 atoms, 18 k-points, spin-polarised): 23 to 27 s each on 16 vCPUs (Intel Xeon).", "Our DFT code, PBEsol+U search for the lowest filling of the orbitals (68 atoms, 4 k-points, spin-polarised, light settings): 1.8 min on 4 vCPUs (Intel Xeon).", "Our DFT code, PBEsol+U relaxation, 2 runs (68 atoms, spin-polarised): 61 s (72 k-points, 2 steps) and 77 s (18 k-points, 10 steps) on 16 vCPUs.", "Our DFT code, PBEsol+U single point with band energies, 2 runs (68 atoms, 72 k-points, spin-polarised): 2.0 min (bands at 60 k-points) and 2.5 min (bands at 57 k-points) on 16 vCPUs (Intel Xeon).", "Our DFT code, PBEsol+U DFPT permittivity and Born charges with their ground state (68 atoms, 24 k-points, further k-points of its own for the field's response, spin-polarised): 3.8 min on 16 vCPUs (Intel Xeon).", "phonopy, phonon spectrum and thermal properties from given force constants (68 atoms): 24 s on 4 vCPUs (AMD EPYC).", "phonopy, phonon density of states from given force constants (68 atoms): 5 s on 4 vCPUs (AMD EPYC).", "phonopy, phonon dispersion from given force constants (68 atoms): 4 s on 4 vCPUs (AMD EPYC).", "Together these used 240 vCPU-hours."]}}